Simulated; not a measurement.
{"formula": "Ag2Ni2RhO6", "space_group": "C2/m", "property": "band gap", "method": {"name": "HSE06, without phonons or spin–orbit coupling", "program": "dft", "known_error": "In our tests on 44 magnetic insulators of 3d metals, HSE06 missed the measured gap, mostly an edge of absorption, by 0.7 eV on average, and was usually too wide."}, "notes": ["The least direct gap is taken within one spin.", "HSE06's band edges were sought on its k-mesh, at points where the ground state's bands lie at or near their edges, and where its own levels pointed to a narrower gap. So a place that symmetry doesn't fix is usually taken from those bands, and is only rough.", "An atomic sphere holds only a third to three quarters of a 4d or 5d ion's spin.", "Coordinates of k are in the reciprocal axes of the conventional cell.", "The remaining notes are on the crystal's structure and ground state.", "r²SCAN+U can choose the wrong magnetic order, or give one to a crystal that really has none."], "caution": "Some of these results are doubtful; see the notes after them.", "values": {"band_gap_eV": 0.22, "gap_type": "indirect", "valence_top_at": "Γ", "conduction_bottom_at": "near k = (0.44, 0, 0.31)", "least_direct_gap_eV": 0.64, "least_direct_gap_at": "Γ", "sizes_of_the_largest_moments_within_atomic_spheres_μB": {"Ni": 1.05, "Rh": 0.57, "O": 0.16}}, "structure": {"cell": {"a": 5.167, "b": 8.783, "c": 6.252, "beta": 101.79}, "sites": [["Ag", "4g", 0, 0.1713, 0], ["Ni", "4h", 0, 0.3359, 0.5], ["Rh", "2c", 0, 0, 0.5], ["O", "4i", 0.3735, 0, 0.655], ["O", "8j", 0.1199, 0.1714, 0.3343]], "relaxed_in": "r²SCAN+U (U = 2.4 eV on Ni)", "starting_structure": "a calculated one from the Alexandria database"}, "ground_state": {"method": "r²SCAN+U", "program": "dft", "energy_above_hull_meV_per_atom": 65, "band_gap_eV": 0.0, "magnetic_order": "ferrimagnetic"}, "notes_on_the_results": {"notes": ["Those differ slightly, which adds to the error of any difference between the runs, and can by itself fail a check.", "Both edges belong to the majority spin.", "HSE06 can hold up moments and open a false gap in a compound of a 4d or 5d metal that is really a metal, as many ruthenates and molybdates are.", "The remaining notes are on the crystal's structure and ground state.", "The crystal comes out as a metal with its U, which suits insulators: a U favours moments, and an order of charges or orbitals that would open a gap can be missed.", "The ground state leaves out spin–orbit coupling, which is strong on Rh, and can change or remove the moments, and with them the order and any gap."]}, "run_times": {"this_property": ["HSE06 single point with band energies, 3 runs (11 atoms, 108 k-points, spin-polarised): from 66 s (bands at 5 k-points) to 77 s (bands at 16 k-points) on 16 vCPUs (AMD EPYC), summing to 3.5 min.", "PBEsol+U single point, 5 runs (11 atoms, 18 k-points, spin-polarised): 6 to 9 s each on 4 vCPUs (AMD EPYC), summing to 36 s.", "PBEsol+U search for the lowest filling of the orbitals (11 atoms, 18 k-points, spin-polarised, light settings): 12 s on 4 vCPUs (AMD EPYC).", "PBEsol+U single point (11 atoms, 18 k-points, spin-polarised): 12 s on 4 vCPUs (AMD EPYC).", "Together these used 61 vCPU-minutes."]}}